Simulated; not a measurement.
{"formula": "WCo7", "space_group": "Fm-3m", "property": "plasma frequency and Fermi velocity", "method": {"name": "r²SCAN", "program": "The DFT code and BoltzTraP2 26.3.1", "known_error": "In our tests on 28 metals, its plasma frequencies missed the measured ones by 13% in the median and were mostly too high, most of all in the magnets Fe and FeSn, at 1.7 and 2.6 times the measured."}, "notes": ["BoltzTraP2 interpolated the bands from 195 irreducible k-points. The sums over the Fermi surface are at 300 K, without spin–orbit coupling. The plasma frequency is Drude's, unscreened. All electrons are taken to have one mean free path λ, which isn't calculated. Correlations that make electrons heavier are left out.", "These are the figures of the magnetic order that is given, and can change much with that order.", "The remaining notes are on the crystal's structure and ground state.", "r²SCAN puts the magnetic metals Cr, Fe and Co too low in energy beside many of their compounds, so one that has been made can seem unstable, most of all where that element is among its competing phases.", "r²SCAN can give a metal moments that are too large, or that the real one lacks, and can choose the wrong order."], "values": {"plasma_frequency_eV": 4.2, "rms_fermi_velocity_1e5_m_per_s": 2.84, "resistivity_times_mean_free_path_1e-16_ohm_m2": 9.44, "spin_polarisation_of_current_percent": -37}, "structure": {"cell": {"a": 7.088}, "sites": [["W", "4a", 0, 0, 0], ["Co", "4b", 0.5, 0.5, 0.5], ["Co", "24d", 0, 0.25, 0.25]], "relaxed_in": "r²SCAN", "starting_structure": "a calculated one from the Alexandria database"}, "ground_state": {"method": "r²SCAN", "program": "dft", "energy_above_hull_meV_per_atom": 176, "magnetic_order": "ferromagnetic"}, "notes_on_the_results": {"notes": ["The mean plasma frequency is 2.36 eV for the majority spin and 3.47 eV for the minority spin, which add in squares. In these sums the two spins have 0.18 and 0.76 states per eV and atom, with root-mean-square velocities of 3.66 and 2.61 × 10⁵ m/s. With one relaxation time, the current's spin polarisation is 37%, in favour of the minority spin."]}, "run_times": {"this_property": ["r²SCAN single point with band energies, 2 runs (8 atoms, 1,024 k-points, spin-polarised): 15 s (bands at 35 k-points) and 17 s (bands at 84 k-points) on 4 vCPUs (AMD EPYC).", "r²SCAN single point with band energies, 3 runs (8 atoms, 1,024 k-points, spin-polarised): from 9 s (bands at 195 k-points) to 16 s (bands at 320 k-points) on 16 vCPUs (AMD EPYC), summing to 38 s.", "BoltzTraP2, band interpolation and Boltzmann transport, 3 runs (8 atoms, 14 bands): from 13 s (84 irreducible k-points) to 14 s (35 irreducible k-points) on 4 vCPUs (AMD EPYC), summing to 40 s.", "Together these used 15 vCPU-minutes."]}}